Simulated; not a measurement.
{"formula": "CaTaRu2", "space_group": "P4/mmm", "property": "plasma frequency and Fermi velocity", "method": {"name": "r²SCAN", "program": "The DFT code and BoltzTraP2 26.3.1", "known_error": "In our tests on 28 metals, its plasma frequencies missed the measured ones by 13% in the median and were mostly too high, most of all in the magnets Fe and FeSn, at 1.7 and 2.6 times the measured."}, "notes": ["BoltzTraP2 interpolated the bands from 270 irreducible k-points. The sums over the Fermi surface are at 300 K, without spin–orbit coupling. The plasma frequency is Drude's, unscreened. All electrons are taken to have one mean free path λ, which isn't calculated. Correlations that make electrons heavier are left out."], "values": {"plasma_frequency_eV": 5.23, "rms_fermi_velocity_1e5_m_per_s": 6.76, "resistivity_times_mean_free_path_1e-16_ohm_m2": 12.5, "lowest_plasma_frequency_eV": 4.67, "highest_plasma_frequency_eV": 5.49, "resistivity_times_mean_free_path_along_best_axis_1e-16_ohm_m2": 11.7, "resistivity_times_mean_free_path_along_worst_axis_1e-16_ohm_m2": 14.8}, "structure": {"cell": {"a": 3.186, "c": 6.901}, "sites": [["Ca", "1a", 0, 0, 0], ["Ta", "1b", 0, 0, 0.5], ["Ru", "2h", 0.5, 0.5, 0.2898]], "relaxed_in": "r²SCAN", "starting_structure": "a calculated one from the Alexandria database"}, "ground_state": {"method": "r²SCAN", "program": "dft", "energy_above_hull_meV_per_atom": 56, "magnetic_order": "none"}, "notes_on_the_results": {"notes": ["The plasma frequency is 5.49 eV in the ab plane and 4.67 along c, with a root mean square of 5.23. On their own k-mesh, these sums have 0.40 states per eV and atom at the Fermi level.", "The resistivity times λ is 11.7 × 10⁻¹⁶ Ω m² in the ab plane and 14.8 along c, with a harmonic mean of 12.5."]}, "run_times": {"this_property": ["r²SCAN single point with band energies, 3 runs (4 atoms, 576 k-points): from 9 s (bands at 108 k-points) to 13 s (bands at 320 k-points) on 4 vCPUs (AMD EPYC), summing to 34 s.", "BoltzTraP2, band interpolation and Boltzmann transport, 2 runs (4 atoms, 4 bands): 8 s (270 irreducible k-points) and 9 s (108 irreducible k-points) on 4 vCPUs (AMD EPYC).", "Together these used 3.4 vCPU-minutes."]}}